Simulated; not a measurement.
{"material": "amorphous SiO₂/largely crystalline HfO₂ with an oxide layer of 75% B and 25% Sn", "family": "dipole layers between amorphous silica and largely crystalline hafnia", "design": {"dopant": "Sn", "codopant": "B", "share": 75}, "added_cations_1e14_per_cm2": {"B": 5.44, "Sn": 1.81}, "method": "Learned potentials made this structure. NEP89 quenched the two films, and PET-MAD relaxed them, and then, with every mass set to 25 u, melted the middle of the stack at 5000 K, held it at 3200 K for 4.5 ps, cooled it to 1400 K in 9 ps and then to 100 K, and relaxed it. r²SCAN at 500 eV (PAW, Γ point, dipole correction) then relaxed it for up to 12 steps, towards 0.12 eV/Å. Atoms tagged 0 stayed where the potentials put them, and those tagged 2 moved as one body. The undoped stacks' and crystalline oxides' values were calculated beforehand in the DFT code, with the same PAW files. A threshold shift is the vacuum step of a blank, which is the same stack with a layer of HfO₂, less this stack's.", "check_against_measurements": "This method missed its check: for six elements, differences between mean shifts were 0.32 V off, where 0.25 was allowed and predicting no change gives 0.44. That supports a large change's direction, and not its size. The other quantities are unchecked. No measured shift was compared for B. No measured shift was compared for Sn.", "limits": "There is no silicon channel, gate metal or fixed charge, and the layer was put at the interface by hand. The potentials have no explicit long-range electrostatics. PET-MAD's energies favour large dipoles more than r²SCAN's do, so it probably exaggerates differences between layers. The slab's free faces can set its gap. The melt's height is fixed by an assumed volume for each oxide, which the added thickness mostly repeats.", "note": "This is one small glass. Its step scatters from glass to glass by 0.6 to 1.2 V, depending on the layer, so only the mean of many is a prediction. A state's shares are as the DFT code divides it among the atoms, and another division would give other shares.", "zero_of_the_shifts": "The blank only adds HfO₂ to HfO₂, which should shift nothing, yet its vacuum step lies 0.26 ± 0.05 V from that of the stack with no layer, for an unknown cause. So the zero of these shifts is unsure by about that much, and those from the blank were mostly more negative than the measured ones. This layer's mean shift is negative from the blank and positive from the stack with no layer, so the calculation doesn't show which way it moves a threshold.", "threshold_shift_of_all_cells_V": {"mean": -0.013, "standard_error": 0.08, "cells": 111, "mean_from_the_stack_with_no_layer": 0.24}, "r2SCAN": {"vacuum_step_hafnia_less_silica_eV": -1.907, "slab_gap_eV": 3.89, "highest_filled_state_shares": {"O": 0.95, "Si": 0.0, "Hf": 0.05, "B": 0.0, "Sn": 0.0}, "lowest_empty_state_shares": {"O": 0.54, "Si": 0.01, "Hf": 0.12, "B": 0.02, "Sn": 0.31}, "threshold_shift_V": 0.13, "largest_force_left_eV_per_angstrom": 0.218, "dopants": {"B": {"effective_coordination_number": 2.99, "oxygen_bond_angstrom": 1.367, "share_of_its_oxygens_on_Si": 0.4, "share_of_its_oxygens_on_Hf": 0.4}, "Sn": {"effective_coordination_number": 4.45, "oxygen_bond_angstrom": 1.981, "share_of_its_oxygens_on_Si": 0.33, "share_of_its_oxygens_on_Hf": 0.56}}, "Si_O_Si_bridges": 40, "oxygens_on_one_Si": 16, "O_O_bonds": 0}, "structure_from_the_learned_potentials": {"cell_angstrom": [10.5, 10.5, 29.0], "elements": "O O Si O Si Si Si O O O O Si O O O O O O O Si O Si O Si O Si Si O O Si O Si O O O O O Si O O Si O Si Si O O Si O O O O Si Si O O O Si O Si O O O O O O O O Si O Si Si O O O O O Hf O O Hf Hf Hf O O Hf O O O O O Hf O O Hf Hf Hf Hf O O O O O Hf O Hf O O O Hf O O O O O O O Hf Hf Hf Hf Hf O Hf Hf O O O O O O Hf O O Hf O O O Hf O O Hf O O O O O O O O O B O O B O O B B O O Sn Sn B O B", "tags": "101011100100100101101010100100100100001110111010000001001110011101100010112121111111211222211212121111211221211222221111112121111111211112211111111111111111111111111", "positions_angstrom": [[3.919, 1.392, 9.893], [4.858, 1.587, 7.541], [4.946, 6.796, 9.455], [4.294, 5.002, 6.619], [0.822, 3.315, 11.004], [3.339, 2.042, 11.267], [3.294, 9.047, 15.75], [9.667, 4.363, 6.024], [8.791, 8.791, 8.167], [1.755, 2.014, 10.925], [9.619, 6.216, 7.687], [8.195, 3.984, 6.644], [3.874, 3.531, 11.599], [8.882, 0.385, 5.072], [7.023, 5.058, 6.288], [10.169, 3.211, 9.908], [2.601, 3.229, 5.808], [3.226, 9.902, 14.386], [7.715, 2.879, 10.719], [2.325, 1.642, 5.908], [4.572, 9.375, 16.649], [7.65, 1.052, 5.918], [1.725, 4.605, 10.644], [9.894, 7.629, 8.423], [5.789, 7.72, 10.485], [5.708, 5.776, 6.876], [1.197, 8.036, 6.148], [0.093, 5.966, 12.149], [0.794, 8.129, 7.745], [0.125, 5.529, 6.593], [4.059, 5.818, 10.352], [8.999, 10.402, 8.173], [2.305, 1.253, 7.512], [3.29, 7.492, 15.168], [0.942, 1.291, 5.166], [7.701, 0.554, 7.47], [5.988, 5.991, 8.464], [3.509, 1.893, 8.418], [7.276, 9.636, 11.333], [8.366, 7.198, 12.159], [7.753, 6.166, 16.745], [0.524, 9.231, 5.295], [5.996, 8.705, 11.776], [3.331, 10.11, 12.779], [2.836, 5.757, 12.718], [8.339, 3.732, 8.241], [3.147, 4.969, 11.346], [3.242, 3.494, 8.428], [4.696, 9.592, 6.984], [5.389, 7.23, 6.214], [7.774, 2.646, 5.865], [4.857, 0.524, 6.283], [4.173, 8.086, 6.892], [8.628, 5.296, 10.408], [3.883, 7.493, 8.386], [3.593, 0.827, 5.299], [8.674, 3.81, 9.799], [4.509, 9.347, 11.979], [9.42, 6.468, 11.19], [1.544, 5.079, 7.253], [6.196, 0.616, 5.385], [9.57, 3.605, 17.038], [7.995, 6.096, 15.149], [10.015, 7.436, 10.021], [0.556, 6.672, 5.527], [9.115, 0.297, 9.737], [0.215, 3.266, 12.496], [10.387, 0.167, 5.652], [2.803, 8.039, 6.031], [2.924, 4.26, 7.023], [8.729, 10.368, 11.256], [10.269, 0.291, 7.263], [4.92, 2.682, 20.79], [8.44, 0.922, 21.09], [6.046, 4.476, 22.104], [1.958, 9.279, 16.736], [1.772, 6.222, 23.081], [4.927, 6.247, 20.765], [7.891, 1.302, 17.44], [0.955, 6.52, 19.614], [10.471, 8.674, 16.565], [3.138, 4.27, 17.366], [7.883, 3.208, 13.082], [8.418, 7.995, 21.154], [9.457, 0.973, 22.859], [7.013, 3.084, 19.329], [1.611, 5.701, 17.986], [6.045, 0.975, 22.111], [8.243, 2.723, 23.205], [3.101, 7.974, 23.042], [6.934, 6.228, 21.486], [6.263, 8.228, 13.327], [0.79, 8.241, 13.392], [1.772, 9.719, 23.084], [4.041, 8.05, 21.147], [6.935, 2.724, 21.486], [0.85, 2.715, 19.754], [8.241, 6.217, 23.201], [10.415, 2.147, 14.533], [2.13, 4.681, 15.698], [0.069, 4.657, 19.749], [10.077, 0.19, 17.121], [9.459, 4.474, 22.846], [0.448, 6.948, 15.614], [6.432, 2.73, 17.357], [3.097, 0.971, 23.032], [0.02, 2.715, 22.142], [2.324, 5.887, 21.121], [6.935, 9.725, 21.489], [8.417, 4.378, 21.131], [4.264, 4.617, 19.026], [8.24, 9.719, 23.212], [0.019, 6.221, 22.145], [0.019, 9.719, 22.154], [6.044, 7.975, 22.113], [0.732, 4.468, 23.919], [4.068, 4.45, 21.189], [4.006, 0.979, 21.244], [5.231, 10.011, 18.415], [8.587, 4.406, 19.015], [5.482, 6.324, 18.547], [2.421, 7.903, 19.735], [9.457, 7.974, 22.854], [0.304, 5.101, 16.421], [3.099, 4.475, 23.03], [4.114, 6.196, 16.994], [3.435, 0.303, 19.114], [2.499, 9.827, 21.223], [9.2, 6.102, 17.572], [4.876, 8.08, 19.085], [1.22, 6.314, 13.678], [4.997, 9.8, 20.745], [0.732, 0.974, 23.928], [8.939, 0.551, 19.05], [9.973, 9.594, 11.957], [7.157, 10.028, 19.347], [9.424, 2.465, 19.267], [1.771, 2.72, 23.079], [0.73, 7.968, 23.926], [5.194, 1.394, 17.78], [1.801, 9.712, 19.12], [7.249, 5.962, 19.55], [0.5, 0.608, 19.701], [2.426, 2.702, 21.129], [4.806, 3.652, 16.191], [0.152, 8.32, 18.583], [1.878, 9.844, 12.078], [10.472, 4.584, 14.426], [8.525, 1.184, 12.18], [7.453, 2.572, 15.368], [7.093, 3.183, 14.179], [1.899, 2.916, 18.145], [6.739, 7.305, 17.203], [5.118, 4.37, 15.038], [3.685, 1.175, 12.568], [8.926, 8.878, 15.292], [4.037, 6.452, 15.657], [0.71, 9.23, 12.461], [5.91, 3.835, 14.082], [4.7, 5.64, 14.788], [8.019, 7.714, 14.001], [9.316, 1.833, 16.111], [8.024, 2.421, 11.97], [7.037, 4.784, 17.328], [0.007, 3.337, 13.828]]}, "structure_after_r2SCAN": {"cell_angstrom": [10.5, 10.5, 29.0], "elements": "O O Si O Si Si Si O O O O Si O O O O O O O Si O Si O Si O Si Si O O Si O Si O O O O O Si O O Si O Si Si O O Si O O O O Si Si O O O Si O Si O O O O O O O O Si O Si Si O O O O O Hf O O Hf Hf Hf O O Hf O O O O O Hf O O Hf Hf Hf Hf O O O O O Hf O Hf O O O Hf O O O O O O O Hf Hf Hf Hf Hf O Hf Hf O O O O O O Hf O O Hf O O O Hf O O Hf O O O O O O O O O B O O B O O B B O O Sn Sn B O B", "tags": "101011100100100101101010100100100100001110111010000001001110011101100010112121111111211222211212121111211221211222221111112121111111211112211111111111111111111111111", "positions_angstrom": [[3.866, 1.401, 9.905], [4.858, 1.587, 7.541], [4.922, 6.774, 9.43], [4.294, 5.002, 6.619], [0.782, 3.299, 10.92], [3.322, 2.067, 11.279], [3.23, 8.989, 15.599], [9.667, 4.363, 6.024], [8.791, 8.791, 8.167], [1.726, 2.02, 11.065], [9.619, 6.216, 7.687], [8.195, 3.984, 6.644], [3.837, 3.558, 11.585], [8.882, 0.385, 5.072], [7.023, 5.058, 6.288], [10.279, 3.067, 9.701], [2.601, 3.229, 5.808], [3.305, 9.892, 14.288], [7.815, 2.815, 10.615], [2.325, 1.642, 5.908], [4.56, 9.125, 16.446], [7.65, 1.052, 5.918], [1.66, 4.625, 10.654], [9.894, 7.629, 8.423], [5.778, 7.716, 10.41], [5.708, 5.776, 6.876], [1.197, 8.036, 6.148], [0.188, 6.393, 12.259], [0.794, 8.129, 7.745], [0.125, 5.529, 6.593], [4.017, 5.822, 10.335], [8.999, 10.402, 8.173], [2.305, 1.253, 7.512], [3.066, 7.423, 14.982], [0.942, 1.291, 5.166], [7.701, 0.554, 7.47], [5.988, 5.991, 8.464], [3.509, 1.893, 8.418], [7.254, 9.58, 11.362], [8.234, 7.04, 12.064], [7.532, 6.026, 16.62], [0.524, 9.231, 5.295], [5.92, 8.684, 11.696], [3.308, 10.098, 12.694], [2.792, 5.765, 12.707], [8.339, 3.732, 8.241], [3.097, 4.993, 11.335], [3.242, 3.494, 8.428], [4.696, 9.592, 6.984], [5.389, 7.23, 6.214], [7.774, 2.646, 5.865], [4.857, 0.524, 6.283], [4.173, 8.086, 6.892], [8.96, 5.167, 10.462], [3.883, 7.493, 8.386], [3.593, 0.827, 5.299], [8.808, 3.741, 9.746], [4.445, 9.372, 11.816], [9.484, 6.495, 11.207], [1.544, 5.079, 7.253], [6.196, 0.616, 5.385], [9.258, 3.478, 16.791], [7.852, 5.963, 15.04], [9.987, 7.48, 10.02], [0.556, 6.672, 5.527], [9.13, 0.219, 9.774], [-0.076, 3.364, 12.28], [10.387, 0.167, 5.652], [2.803, 8.039, 6.031], [2.924, 4.26, 7.023], [8.708, 10.314, 11.293], [10.269, 0.291, 7.263], [4.637, 2.552, 20.544], [8.187, 0.775, 20.823], [5.766, 4.339, 21.851], [1.922, 9.292, 16.555], [1.491, 6.085, 22.828], [4.635, 6.118, 20.515], [7.649, 1.147, 17.185], [0.622, 6.433, 19.323], [10.388, 8.772, 15.987], [2.895, 4.212, 17.094], [7.751, 3.233, 12.935], [8.155, 7.843, 20.89], [9.176, 0.836, 22.606], [6.74, 2.887, 19.079], [1.392, 5.596, 17.779], [5.764, 0.838, 21.858], [7.962, 2.586, 22.952], [2.82, 7.837, 22.789], [6.654, 6.091, 21.233], [6.065, 8.108, 13.216], [0.732, 8.59, 13.914], [1.491, 9.582, 22.831], [3.737, 7.94, 20.896], [6.654, 2.587, 21.233], [0.606, 2.588, 19.451], [7.96, 6.081, 22.948], [10.202, 2.159, 14.305], [1.947, 4.855, 15.414], [-0.18, 4.512, 19.492], [9.921, 0.182, 16.775], [9.178, 4.337, 22.593], [0.098, 6.828, 15.562], [6.167, 2.568, 17.108], [2.816, 0.834, 22.779], [-0.261, 2.578, 21.889], [2.026, 5.751, 20.856], [6.654, 9.588, 21.236], [8.143, 4.22, 20.884], [3.998, 4.467, 18.755], [7.96, 9.582, 22.958], [-0.262, 6.084, 21.892], [-0.262, 9.582, 21.901], [5.764, 7.838, 21.86], [0.451, 4.332, 23.665], [3.78, 4.32, 20.941], [3.718, 0.843, 20.989], [5.017, 9.9, 18.207], [8.325, 4.227, 18.796], [5.213, 6.218, 18.348], [2.081, 7.793, 19.518], [9.176, 7.837, 22.601], [0.022, 4.974, 16.281], [2.818, 4.338, 22.777], [3.875, 6.142, 16.802], [3.207, 0.184, 18.888], [2.24, 9.693, 20.985], [8.953, 5.887, 17.496], [4.549, 7.969, 18.858], [1.292, 6.363, 13.837], [4.737, 9.668, 20.51], [0.451, 0.837, 23.675], [8.71, 0.405, 18.778], [9.9, 9.544, 12.132], [6.91, 9.892, 19.113], [9.177, 2.315, 19.023], [1.49, 2.584, 22.826], [0.45, 7.831, 23.673], [4.904, 1.235, 17.422], [1.552, 9.574, 18.759], [6.962, 5.784, 19.325], [0.277, 0.485, 19.38], [2.141, 2.571, 20.858], [4.55, 3.584, 15.927], [-0.033, 8.292, 18.1], [1.806, 9.738, 12.138], [10.316, 4.575, 14.268], [8.451, 1.146, 12.182], [7.198, 2.442, 15.129], [6.902, 3.144, 13.979], [1.551, 2.905, 17.776], [6.528, 7.177, 17.056], [4.948, 4.337, 14.834], [3.666, 1.166, 12.551], [8.622, 8.867, 15.061], [3.871, 6.398, 15.476], [0.632, 9.315, 12.717], [5.74, 3.819, 13.871], [4.627, 5.651, 14.641], [7.802, 7.557, 13.879], [9.054, 1.743, 15.831], [8.017, 2.391, 11.891], [6.768, 4.637, 17.107], [-0.205, 3.364, 13.633]]}, "run_times": ["melt and quench of 2 cells with the learned potential PET-MAD, 64 runs (165 atoms): 3,891 to 7,274 s each on 4 vCPUs (AMD EPYC).", "r²SCAN relaxation, 127 runs (165 atoms): 132 to 909 s each on 16 vCPUs (AMD EPYC, Intel Xeon).", "HSE06 single point, 4 runs (165 atoms): 714 to 772 s each on 16 vCPUs (Intel Xeon)."]}